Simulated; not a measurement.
{"formula": "Rb2K3OsO6", "space_group": "C2/m", "property": "magnetic ordering temperature, exchange couplings and magnons", "method": {"name": "r²SCAN fit to collinear orders' energies, with a classical Monte Carlo", "program": "The DFT code and UppASD 6.0.2", "known_error": "On insulators in our tests, it came within a quarter of the measured ordering temperature for 8 of 17, and was mostly too high."}, "notes": ["These values belong to the calculated collinear order, which may well not be the real one, and another order would have others.", "The couplings are from the energies of collinear orders, with the relaxed crystal held. 10 runs were made, in cells of up to 24 atoms. The k-meshes have 42 to 60 points.", "They are fitted to E = −Σ J e·e over pairs of unit vectors, so a positive J favours parallel spins. There are 5 couplings, out to 8.1 Å, which take in those of longer bonds. They have as many terms as there are energies, so nothing tests the fit.", "The magnons are from linear spin-wave theory without anisotropy.", "The Curie–Weiss temperature is much rougher than an ordering temperature, and can have the wrong sign where couplings compete.", "A coupling's neighbours are the number of such pairs that an atom of its first site has, on average.", "With the same couplings, quantum spins S would have mean-field and Curie–Weiss temperatures (S + 1)/S times as large as these classical ones.", "The values leave out spin–orbit coupling.", "The remaining notes are on the crystal's structure and ground state.", "The magnetic orders were compared without spin–orbit coupling, which is strong on Os, and can change which is lowest.", "r²SCAN can choose the wrong magnetic order, or give one to a crystal that really has none."], "caution": "The crystal's structure or ground state is in some doubt; see the notes after the results.", "values": {"neel_temperature_K": 31, "mean_field_temperature_K": 44, "curie_weiss_temperature_K": 6.1, "model_keeps_the_order": true, "magnon_bandwidth_meV": 36, "fastest_magnon_speed_km_per_s": 11, "slowest_magnon_speed_km_per_s": 4.3, "mean_spins_with_what_they_induce_μB": {"Os": 1.0}, "chief_couplings": [{"pair": "Os–Os", "distance_Å": 6.14, "neighbours": 2, "spins": "opposed", "J_meV": -0.04}, {"pair": "Os–Os", "distance_Å": 6.55, "neighbours": 4, "spins": "parallel", "J_meV": 1.61}, {"pair": "Os–Os", "distance_Å": 6.57, "neighbours": 2, "spins": "parallel", "J_meV": 0.02}, {"pair": "Os–Os", "distance_Å": 7.19, "neighbours": 2, "spins": "opposed", "J_meV": -2.5}, {"pair": "Os–Os", "distance_Å": 8.12, "neighbours": 4, "spins": "opposed", "J_meV": 0.04}]}, "structure": {"cell": {"a": 6.572, "b": 11.328, "c": 6.14, "beta": 111.2}, "sites": [["Rb", "4g", 0, 0.1669, 0], ["K", "2c", 0, 0, 0.5], ["K", "4h", 0, 0.3381, 0.5], ["Os", "2b", 0, 0.5, 0], ["O", "4i", 0.3292, 0, 0.1847], ["O", "8j", 0.1842, 0.3797, 0.1982]], "relaxed_in": "r²SCAN", "starting_structure": "a calculated one from the Alexandria database"}, "ground_state": {"method": "r²SCAN", "program": "dft", "energy_above_hull_meV_per_atom": 12, "magnetic_order": "antiferromagnetic"}, "notes_on_the_results": {"notes": ["All of one atom's couplings add up to: Os +11.4 meV. In such a sum each counts as positive where it favours this order. In the model, parallel spins lie 4.9 meV per spin above this order, with the structure held.", "In the model this order is stable against every small turn, so no spiral, canting or other order lies lower.", "The remaining notes are on the crystal's structure and ground state.", "Without a U, the gap in r²SCAN of a compound with moments on an open d shell can be several times too narrow."]}, "run_times": {"this_property": ["r²SCAN single point, 10 runs (24 atoms, spin-polarised): from 6 s (48 k-points) to 24 s (60 k-points) on 16 vCPUs, summing to 2.5 min.", "UppASD, classical Heisenberg Monte Carlo temperature scan with the model's ground state and spin waves (2 spins and 14 couplings per cell, supercells of some thousands of spins): 17 s on 16 vCPUs (Intel Xeon).", "Together these used 45 vCPU-minutes."]}}